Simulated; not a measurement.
{"formula": "SrSiF6", "space_group": "Fm-3m", "property": "band gap", "method": {"name": "HSE06, without phonons or spin–orbit coupling, but for the values that name the coupling", "program": "dft"}, "values": {"band_gap_eV": 9.31, "gap_type": "direct", "valence_top_at": "Γ", "conduction_bottom_at": "Γ", "least_direct_gap_eV": 9.31, "band_gap_with_spin_orbit_eV": 9.3}, "structure": {"cell": {"a": 8.198}, "sites": [["Sr", "4a", 0, 0, 0], ["Si", "4b", 0.5, 0.5, 0.5], ["F", "24e", 0.2936, 0, 0]], "relaxed_in": "r²SCAN", "starting_structure": "a calculated one from the Open Quantum Materials Database"}, "ground_state": {"method": "r²SCAN", "program": "dft", "energy_above_hull_meV_per_atom": 42, "band_gap_eV": 7.97, "magnetic_order": "none"}, "notes_on_the_results": {"notes": ["The gap with spin–orbit coupling is HSE06's, less the 0.01 eV that the coupling takes from the gap in r²SCAN on this structure.", "The remaining notes are on the crystal's structure and ground state.", "The crystal lies 42 meV per atom above another structure of this formula, one built by analogy with a form of BaSiF₆, in space group R-3m."], "on_the_method": {"known_error": "In our tests on 19 halides to which it gave over 6 eV, HSE06 was 2 eV narrower than the measured gap on average."}}, "run_times": {"this_property": ["HSE06 single point (8 atoms, 4×4×4 k-mesh): 6 s on 16 vCPUs (AMD EPYC).", "r²SCAN+SOC single point with band energies (8 atoms, 4×4×4 k-mesh, with a search for the band edges over many further k-points): 5 s on 16 vCPUs (AMD EPYC).", "Together these used 2.9 vCPU-minutes.", "Of these, the runs added for a study of the band edges with spin–orbit coupling (methods run: r²SCAN+SOC) used 80 vCPU-seconds.", "A calculation may also rest on runs that weren't added for it."]}}